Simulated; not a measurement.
{"formula": "Sr2CaNpO6", "space_group": "P2_1/c", "property": "magnetic ground state among collinear orders", "method": {"name": "r²SCAN+U (U = 1 eV on Np)", "program": "dft", "known_error": "Our tests don't give its error for the magnetic order of a compound of Np or Pu, and it can choose the wrong order, or give one to a crystal that really has none."}, "notes": ["The moments are spins alone, and a site's is that within a sphere whose radius is about 0.4 of its atom's shortest bond.", "A label such as O1 counts that element's sites, in the structure's order.", "The values with spin–orbit coupling rest on a further run, with no atom moved and the spins started along c. All the others leave it out. A small change in an actinide's spin doesn't show that the coupling matters little.", "The moments on neptunium are the spins alone, without the orbital moment, which opposes the spin and is usually as large or larger. The real moments on neptunium, and their order, may be quite different, or they may vanish.", "With spin–orbit coupling a gap in r²SCAN+U is usually too narrow, so it needn't be nearer the real one than the gap without."], "caution": "Some of these results are doubtful; see the notes after them.", "structure": {"cell": {"a": 5.909, "b": 6.062, "c": 10.27, "beta": 124.99}, "sites": [["Sr", "4e", 0.2355, 0.0477, 0.7479], ["Ca", "2a", 0, 0, 0], ["Np", "2d", 0.5, 0, 0.5], ["O", "4e", 0.1706, 0.1889, 0.4523], ["O", "4e", 0.2546, 0.7207, 0.4412], ["O", "4e", 0.3663, 0.04, 0.266]], "relaxed_in": "r²SCAN+U (U = 1 eV on Np)", "starting_structure": "a calculated one from the Alexandria database"}, "values": {"magnetic_order": "ferromagnetic", "kind_of_order_is_decided_in_this_method": false, "net_moment_μB_per_formula_unit": 1.0, "magnetisation_T": 0.077, "site_moments_μB": {"Np": 1.05, "O1": -0.05, "O2": -0.05, "O3": -0.05}, "with_spin_orbit": {"sizes_of_spin_moments_μB": {"Np": 0.97}, "net_spin_moment_μB_per_formula_unit": 0.95}, "without_it_on_the_same_k_points": {"sizes_of_spin_moments_μB": {"Np": 1.05}, "net_spin_moment_μB_per_formula_unit": 1.0}, "list_of_orders": [{"order": "spins opposed in all of the Np–Np pairs at 5.91 Å, half at 5.97 Å and none at 6.06 Å", "energy_meV_per_magnetic_atom": -0.2}, {"order": "spins opposed in none of the Np–Np pairs at 5.91 Å, half at 5.97 Å and all at 6.06 Å", "energy_meV_per_magnetic_atom": -0.1}, {"order": "parallel spins", "energy_meV_per_magnetic_atom": 0}, {"order": "spins opposed in none of the Np–Np pairs at 5.91 Å, half at 5.97 Å and none at 6.06 Å", "energy_meV_per_magnetic_atom": 0.0}]}, "ground_state": {"method": "r²SCAN+U", "program": "dft", "energy_above_hull_meV_per_atom": 0}, "notes_on_the_results": {"notes": ["By their coarse meshes of k-points, the list's energies can be several meV off.", "The lowest orders that were compared lie within 1 meV per magnetic atom of each other, so in this method the crystal would order only below about 10 K, if at all, unless other pairs of spins couple more strongly.", "The magnetic order is undecided, since the lowest states are too close to rank with confidence. One of them has opposed spins and no net moment, and the values are for another.", "No state is clearly lower than this one, of those found from nine collinear starts. The list's distances and energies, per Np, are from rougher runs with fewer k-points, on the structure relaxed from parallel spins. With the full k-points, and relaxed only where that promised a gain, the best other state lies 0.2 meV per Np lower. That is so slight that parallel spins are shown by convention. The list leaves out further states, from +0.2 up.", "The electrons with a U may settle in several states, and this is the lowest that a search found in this cell."]}}